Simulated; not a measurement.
{"formula": "Ca4Mg[B4O6(OH)6](CO3)2", "space_group": "C2/m", "property": "dielectric response", "method": {"name": "r²SCAN perturbation theory for the field, and r²SCAN+rVV10 finite displacements for the vibrations, at 0 K", "program": "dft", "known_error": "In our tests against measurements, in r²SCAN, electronic permittivities of main-group and closed-shell compounds were typically 4% too high (65 crystals), but no tested crystal was molecular or hydrogen-bonded."}, "notes": ["Harmonic stretches of bonds to H lie several per cent above the real ones.", "The indices and the reflectance, at normal incidence, hold well below the gap and above the vibrations, and the polarisability is by Clausius and Mossotti's relation. A single permittivity is a mean over directions, and the single index and the reflectance follow from the mean electronic permittivity. The principal indices are listed lowest first, and the birefringence is their spread.", "Tensors have x along a and y in the plane of a and b, and a Born tensor is that of the atom at its site's listed position, with a row for each direction of the field. An element's sites are numbered in the structure's order.", "The listed frequencies are harmonic, at Γ and transverse, with each degenerate set given once, and a negative one is imaginary. Stability away from Γ wasn't calculated.", "The remaining notes are on the crystal's structure and ground state.", "The gap in r²SCAN+rVV10 is typically 20 to 30% too narrow, by our tests."], "structure": {"cell": {"a": 17.286, "b": 8.53, "c": 4.447, "beta": 101.37}, "sites": [["Ca", "8j", 0.1569, 0.2332, 0.1442], ["Mg", "2a", 0, 0, 0], ["H", "4i", 0.2181, 0, 0.6795], ["H", "8j", 0.0073, 0.3968, 0.2105], ["B", "4h", 0, 0.2288, 0.5], ["B", "4i", 0.099, 0, 0.6141], ["C", "4i", 0.3101, 0, 0.2546], ["O", "4i", 0.1025, 0, 0.303], ["O", "4i", 0.1803, 0, 0.8139], ["O", "4i", 0.3532, 0, 0.0503], ["O", "8j", 0.0455, 0.3271, 0.3255], ["O", "8j", 0.0569, 0.138, 0.7189], ["O", "8j", 0.2128, 0.3679, 0.6491]], "relaxed_in": "r²SCAN+rVV10", "starting_structure": "a measured one from the Crystallography Open Database"}, "values": {"static_permittivity": null, "electronic_permittivity": 2.74, "ionic_permittivity": null, "refractive_index": 1.65, "principal_refractive_indices": [1.609, 1.673, 1.681], "birefringence": 0.072, "reflectance_below_the_gap": 0.061, "electronic_polarisability_Å3_per_formula_unit": 28.1, "static_permittivity_tensor": null, "electronic_permittivity_tensor": [[2.7, 0, -0.11], [0, 2.82, 0], [-0.11, 0, 2.69]], "born_charges_e": [{"site": "Ca", "mean": 2.43, "tensor": [[2.36, 0.18, -0.02], [0.08, 2.55, 0.02], [0.01, 0.01, 2.38]]}, {"site": "Mg", "mean": 1.97, "tensor": [[1.95, 0, -0.11], [0, 1.72, 0], [-0.17, 0, 2.24]]}, {"site": "H1", "mean": 0.46, "tensor": [[0.55, 0, -0.07], [0, 0.36, 0], [-0.07, 0, 0.49]]}, {"site": "H2", "mean": 0.38, "tensor": [[0.32, 0.07, -0.03], [0.11, 0.42, 0.15], [-0.1, 0.16, 0.39]]}, {"site": "B1", "mean": 2.28, "tensor": [[2.29, 0, 0.14], [0, 2.3, 0], [-0.16, 0, 2.24]]}, {"site": "B2", "mean": 2.27, "tensor": [[2.35, 0, -0.16], [0, 2.11, 0], [-0.03, 0, 2.34]]}, {"site": "C", "mean": 2.25, "tensor": [[1.92, 0, -1.3], [0, 3.19, 0], [-1.19, 0, 1.63]]}, {"site": "O1", "mean": -1.78, "tensor": [[-1.54, 0, 0.22], [0, -1.58, 0], [0.28, 0, -2.22]]}, {"site": "O2", "mean": -1.38, "tensor": [[-1.64, 0, -0.34], [0, -1.14, 0], [-0.34, 0, -1.36]]}, {"site": "O3", "mean": -1.52, "tensor": [[-1.6, 0, 0.83], [0, -1.47, 0], [0.69, 0, -1.51]]}, {"site": "O4", "mean": -1.24, "tensor": [[-1.3, -0.23, 0.36], [-0.3, -1.23, 0.09], [0.47, 0.14, -1.19]]}, {"site": "O5", "mean": -1.72, "tensor": [[-1.69, 0.45, -0.2], [0.47, -1.83, 0.08], [-0.17, 0.06, -1.65]]}, {"site": "O6", "mean": -1.62, "tensor": [[-1.35, 0.4, 0.26], [0.47, -2.22, -0.38], [0.25, -0.41, -1.3]]}], "infrared_active_frequencies_cm-1": [-193, 63, 130, 138, 141, 163, 167, 188, 198, 200, 225, 243, 272, 275, 279, 300, 306, 315, 353, 361, 390, 398, 411, 419, 486, 555, 563, 603, 615, 636, 656, 672, 716, 773, 795, 850, 893, 921, 982, 985, 1014, 1065, 1073, 1125, 1202, 1247, 1390, 1443, 3680, 3847, 3859], "permittivity_that_each_adds": null, "other_optical_frequencies_cm-1": [-634, 42, 92, 120, 137, 149, 167, 170, 181, 199, 208, 218, 250, 251, 263, 274, 294, 313, 316, 335, 346, 403, 407, 437, 497, 513, 562, 629, 652, 662, 669, 721, 735, 775, 837, 839, 867, 869, 977, 991, 1030, 1066, 1071, 1131, 1201, 1210, 1446, 1465, 3678, 3840, 3863], "highest_polar_longitudinal_frequency_cm-1": 3860}, "ground_state": {"method": "r²SCAN+rVV10", "program": "dft", "energy_above_hull_meV_per_atom": 32, "magnetic_order": "none"}, "notes_on_the_results": {"notes": ["The static permittivity is too unsure to count as a result. A vibration at Γ is imaginary, at 634i cm⁻¹, so in r²SCAN+rVV10 the crystal would distort, unless zero-point motion or heat holds it. The ions' response holds only at a minimum. Moving the atoms along the vibration at 634i cm⁻¹ would lower the space group to P-1. From the electrons and the real vibrations alone, the static permittivity would be 13.3 along b, and from 6.52 to 13.1 in the plane of a and c, with a mean of 11.0. That leaves out a polar vibration that came out imaginary or at zero, so a real crystal's value may be far higher for a field along that vibration's dipole.", "The lowest optical vibration's kinetic energy is 99% H, and the highest one's 95% H.", "By site, the lowest vibration's kinetic energy is 99% H2.", "The structure's symmetry forbids piezoelectricity."]}, "run_times": {"this_property": ["r²SCAN+rVV10 finite-difference Γ-point phonons with their ground state (35 atoms, 32 k-points): 4.7 min on 16 vCPUs (Intel Xeon).", "r²SCAN DFPT permittivity and Born charges with their ground state (35 atoms, 32 k-points, further k-points of its own for the field's response): 14 s on 16 vCPUs (Intel Xeon).", "Together these used 78 vCPU-minutes."]}}